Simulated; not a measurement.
{"material": "amorphous SiO₂/largely crystalline HfO₂ with an oxide layer of 75% Na and 25% Sn", "family": "dipole layers between amorphous silica and largely crystalline hafnia", "design": {"dopant": "Sn", "codopant": "Na", "share": 75}, "added_cations_1e14_per_cm2": {"Na": 5.44, "Sn": 1.81}, "method": "Learned potentials made this structure. NEP89 quenched the two films, and PET-MAD relaxed them, and then, with every mass set to 25 u, melted the middle of the stack at 5000 K, held it at 3200 K for 4.5 ps, cooled it to 1400 K in 9 ps and then to 100 K, and relaxed it. r²SCAN at 500 eV (PAW, Γ point, dipole correction) then relaxed it for up to 12 steps, towards 0.12 eV/Å. Atoms tagged 0 stayed where the potentials put them, and those tagged 2 moved as one body. The undoped stacks' and crystalline oxides' values were calculated beforehand in the DFT code, with the same PAW files. A threshold shift is the vacuum step of a blank, which is the same stack with a layer of HfO₂, less this stack's.", "check_against_measurements": "This method missed its check: for six elements, differences between mean shifts were 0.32 V off, where 0.25 was allowed and predicting no change gives 0.44. That supports a large change's direction, and not its size. The other quantities are unchecked. No measured shift was compared for Na. No measured shift was compared for Sn.", "limits": "There is no silicon channel, gate metal or fixed charge, and the layer was put at the interface by hand. The potentials have no explicit long-range electrostatics. PET-MAD's energies favour large dipoles more than r²SCAN's do, so it probably exaggerates differences between layers. The slab's free faces can set its gap. The melt's height is fixed by an assumed volume for each oxide, which the added thickness mostly repeats.", "note": "This is one small glass. Its step scatters from glass to glass by 0.6 to 1.2 V, depending on the layer, so only the mean of many is a prediction. A state's shares are as the DFT code divides it among the atoms, and another division would give other shares.", "zero_of_the_shifts": "The blank only adds HfO₂ to HfO₂, which should shift nothing, yet its vacuum step lies 0.26 ± 0.05 V from that of the stack with no layer, for an unknown cause. So the zero of these shifts is unsure by about that much, and those from the blank were mostly more negative than the measured ones.", "threshold_shift_of_all_cells_V": {"mean": -1.238, "standard_error": 0.077, "cells": 121, "mean_from_the_stack_with_no_layer": -0.966}, "r2SCAN": {"vacuum_step_hafnia_less_silica_eV": -0.043, "slab_gap_eV": 3.503, "highest_filled_state_shares": {"O": 0.95, "Si": 0.0, "Hf": 0.05, "Na": 0.0, "Sn": 0.0}, "lowest_empty_state_shares": {"O": 0.58, "Si": 0.11, "Hf": 0.02, "Na": 0.04, "Sn": 0.25}, "threshold_shift_V": -1.458, "largest_force_left_eV_per_angstrom": 0.064, "dopants": {"Na": {"effective_coordination_number": 4.85, "oxygen_bond_angstrom": 2.489, "share_of_its_oxygens_on_Si": 0.79, "share_of_its_oxygens_on_Hf": 0.39}, "Sn": {"effective_coordination_number": 5.37, "oxygen_bond_angstrom": 2.048, "share_of_its_oxygens_on_Si": 0.73, "share_of_its_oxygens_on_Hf": 0.27}}, "Si_O_Si_bridges": 38, "oxygens_on_one_Si": 20, "O_O_bonds": 0}, "structure_from_the_learned_potentials": {"cell_angstrom": [10.5, 10.5, 28.0], "elements": "O Si O O O O Si O O O Si O O O Si O O Si O Si O Si O O O Si O Si Si O Si Si O O O O Si O O O O O Si O O O O O Si Si Si Si O O O O O O O O Si O O Si Si Si O O Si O Si O O Hf O Hf Hf Hf Hf O Hf O Hf Hf O O Hf O Hf O Hf O Hf O O Hf O O O Hf O Hf O O O O O O O O O O Hf O O O O O O O O O O O Hf Hf Hf O Hf O O Hf O O O O Hf O Hf O Hf O O O Na Na O O O Na Na O Sn Na Na O O O Sn", "tags": "010100001001101001000101011101000010001111011110110101011011111010010011112211221221121212112222111112212221122121222111122212211112121112222121111111111111111", "positions_angstrom": [[2.121, 7.28, 5.003], [6.993, 8.787, 9.578], [10.264, 1.556, 7.738], [6.214, 1.824, 18.007], [2.691, 8.242, 7.493], [8.355, 8.876, 6.558], [4.831, 10.38, 5.887], [0.05, 10.174, 5.778], [3.371, 6.512, 12.655], [6.27, 8.581, 8.126], [0.687, 0.964, 6.515], [9.568, 3.576, 9.138], [1.375, 2.417, 9.694], [10.127, 7.461, 5.374], [1.83, 6.39, 13.224], [0.096, 8.623, 7.79], [5.405, 4.219, 6.153], [6.102, 5.775, 9.827], [1.073, 3.748, 7.343], [0.381, 2.865, 8.498], [3.674, 9.359, 5.309], [9.77, 5.542, 12.236], [3.021, 3.514, 5.48], [1.135, 10.249, 10.535], [0.8, 4.905, 5.019], [7.68, 6.043, 17.275], [7.674, 4.315, 19.406], [4.593, 5.415, 12.554], [0.868, 6.426, 5.587], [7.278, 4.661, 9.845], [1.425, 3.586, 5.768], [3.498, 0.993, 8.11], [4.831, 1.484, 5.413], [4.603, 10.494, 7.479], [5.013, 5.314, 10.962], [6.742, 6.724, 6.396], [9.913, 8.779, 6.328], [4.023, 2.496, 7.712], [3.357, 0.833, 9.682], [5.901, 5.925, 13.418], [7.134, 0.35, 12.638], [6.534, 7.305, 10.246], [6.857, 8.356, 6.64], [6.404, 10.154, 10.265], [1.775, 6.166, 14.814], [0.919, 5.306, 12.442], [5.799, 3.972, 16.645], [1.055, 6.288, 7.206], [6.042, 6.915, 14.764], [9.4, 10.188, 15.688], [1.317, 7.613, 8.096], [0.375, 9.173, 13.444], [0.813, 2.128, 5.365], [1.311, 7.521, 9.697], [2.126, 0.716, 7.257], [4.232, 10.431, 13.54], [4.003, 4.014, 13.027], [6.137, 9.443, 5.644], [7.779, 2.083, 10.553], [1.217, 7.872, 12.895], [6.7, 1.0, 11.22], [9.53, 6.781, 11.201], [4.652, 6.75, 15.515], [5.452, 5.758, 6.766], [8.433, 3.575, 10.302], [3.242, 7.932, 5.975], [4.287, 6.706, 6.16], [8.588, 8.91, 9.61], [4.372, 2.923, 6.169], [5.309, 5.519, 8.373], [1.957, 1.126, 10.555], [7.843, 0.158, 15.632], [2.252, 0.347, 17.318], [9.73, 8.451, 18.902], [2.462, 3.399, 20.976], [4.213, 4.814, 21.462], [2.981, 6.732, 16.458], [9.47, 3.696, 18.729], [4.212, 10.061, 21.475], [5.967, 5.926, 21.181], [5.536, 8.068, 18.916], [9.461, 3.396, 20.98], [0.712, 4.811, 21.462], [2.484, 9.121, 18.499], [2.516, 8.676, 16.277], [2.462, 0.674, 21.179], [7.387, 0.27, 17.819], [4.211, 8.687, 22.947], [0.361, 0.967, 17.724], [7.708, 3.438, 22.934], [4.855, 2.234, 16.348], [0.584, 4.753, 19.397], [9.463, 2.145, 22.563], [2.462, 8.647, 20.992], [4.209, 3.442, 22.932], [0.714, 10.059, 21.475], [8.993, 1.744, 18.264], [3.756, 7.442, 18.25], [9.869, 8.941, 14.759], [2.91, 10.446, 15.336], [7.94, 9.776, 19.424], [7.714, 4.811, 21.465], [0.712, 6.245, 22.992], [10.429, 0.919, 15.722], [4.213, 1.002, 22.992], [5.96, 3.401, 20.978], [5.96, 8.649, 20.992], [3.782, 2.684, 17.985], [5.783, 2.066, 14.404], [0.713, 1.001, 22.993], [0.715, 3.44, 22.932], [7.268, 6.396, 15.711], [2.463, 7.392, 22.571], [4.198, 4.81, 19.392], [7.718, 6.245, 22.995], [9.462, 0.668, 21.184], [5.965, 0.674, 21.181], [0.833, 2.836, 17.876], [9.076, 5.835, 13.634], [4.888, 0.175, 16.027], [0.973, 7.731, 18.362], [9.464, 5.924, 21.177], [9.461, 8.645, 20.99], [4.212, 6.246, 22.991], [6.152, 10.434, 14.336], [7.711, 10.059, 21.477], [5.963, 2.149, 22.562], [8.708, 4.758, 17.117], [2.426, 3.935, 18.743], [0.672, 10.106, 19.298], [3.159, 2.028, 15.032], [2.463, 2.15, 22.561], [4.252, 9.681, 19.358], [2.461, 5.926, 21.176], [1.538, 10.17, 13.869], [9.455, 9.745, 17.279], [5.819, 3.91, 18.639], [7.713, 1.0, 22.997], [9.464, 7.392, 22.571], [0.713, 8.687, 22.947], [5.964, 7.394, 22.572], [2.386, 4.998, 17.12], [7.708, 8.686, 22.948], [6.332, 6.128, 18.208], [8.011, 7.795, 12.686], [7.488, 4.187, 14.593], [2.479, 1.695, 11.959], [8.665, 7.18, 17.877], [9.79, 9.41, 12.28], [1.678, 3.748, 15.312], [3.13, 9.144, 11.951], [6.354, 9.048, 17.52], [4.136, 2.008, 13.093], [9.916, 6.593, 15.544], [4.226, 3.295, 9.99], [5.341, 1.875, 11.429], [9.139, 4.13, 11.644], [6.371, 8.396, 14.221], [10.302, 8.566, 10.534]]}, "structure_after_r2SCAN": {"cell_angstrom": [10.5, 10.5, 28.0], "elements": "O Si O O O O Si O O O Si O O O Si O O Si O Si O Si O O O Si O Si Si O Si Si O O O O Si O O O O O Si O O O O O Si Si Si Si O O O O O O O O Si O O Si Si Si O O Si O Si O O Hf O Hf Hf Hf Hf O Hf O Hf Hf O O Hf O Hf O Hf O Hf O O Hf O O O Hf O Hf O O O O O O O O O O Hf O O O O O O O O O O O Hf Hf Hf O Hf O O Hf O O O O Hf O Hf O Hf O O O Na Na O O O Na Na O Sn Na Na O O O Sn", "tags": "010100001001101001000101011101000010001111011110110101011011111010010011112211221221121212112222111112212221122121222111122212211112121112222121111111111111111", "positions_angstrom": [[2.121, 7.28, 5.003], [6.971, 8.778, 9.58], [10.264, 1.556, 7.738], [6.114, 1.788, 17.91], [2.691, 8.242, 7.493], [8.355, 8.876, 6.558], [4.831, 10.38, 5.887], [0.05, 10.174, 5.778], [3.32, 6.483, 12.586], [6.27, 8.581, 8.126], [0.687, 0.964, 6.515], [9.558, 3.571, 9.118], [1.378, 2.412, 9.677], [10.127, 7.461, 5.374], [1.775, 6.34, 13.144], [0.096, 8.623, 7.79], [5.405, 4.219, 6.153], [6.091, 5.763, 9.822], [1.073, 3.748, 7.343], [0.381, 2.865, 8.498], [3.674, 9.359, 5.309], [9.746, 5.494, 12.182], [3.021, 3.514, 5.48], [1.07, 10.225, 10.488], [0.8, 4.905, 5.019], [7.573, 6.009, 17.198], [7.556, 4.289, 19.311], [4.535, 5.38, 12.501], [0.868, 6.426, 5.587], [7.28, 4.669, 9.826], [1.425, 3.586, 5.768], [3.498, 0.993, 8.11], [4.831, 1.484, 5.413], [4.603, 10.494, 7.479], [4.978, 5.295, 10.92], [6.742, 6.724, 6.396], [9.913, 8.779, 6.328], [4.023, 2.496, 7.712], [3.318, 0.79, 9.669], [5.844, 5.872, 13.362], [7.085, 0.355, 12.593], [6.509, 7.298, 10.246], [6.857, 8.356, 6.64], [6.372, 10.15, 10.234], [1.704, 6.101, 14.725], [0.895, 5.257, 12.328], [5.692, 3.937, 16.559], [1.055, 6.288, 7.206], [5.963, 6.888, 14.686], [9.304, 10.135, 15.607], [1.317, 7.613, 8.096], [0.31, 9.115, 13.395], [0.813, 2.128, 5.365], [1.309, 7.514, 9.693], [2.126, 0.716, 7.257], [4.158, 10.38, 13.447], [3.922, 3.977, 12.926], [6.137, 9.443, 5.644], [7.73, 2.074, 10.496], [1.15, 7.822, 12.818], [6.647, 1.004, 11.18], [9.494, 6.72, 11.127], [4.561, 6.737, 15.413], [5.452, 5.758, 6.766], [8.405, 3.555, 10.273], [3.242, 7.932, 5.975], [4.287, 6.706, 6.16], [8.564, 8.894, 9.579], [4.372, 2.923, 6.169], [5.309, 5.519, 8.373], [1.91, 1.088, 10.53], [7.747, 0.106, 15.538], [2.143, 0.296, 17.22], [9.614, 8.419, 18.823], [2.332, 3.369, 20.882], [4.083, 4.783, 21.368], [2.897, 6.693, 16.371], [9.345, 3.642, 18.647], [4.082, 10.03, 21.382], [5.837, 5.895, 21.088], [5.426, 8.038, 18.832], [9.331, 3.365, 20.886], [0.582, 4.781, 21.368], [2.363, 9.078, 18.421], [2.397, 8.62, 16.161], [2.332, 0.643, 21.086], [7.275, 0.225, 17.716], [4.081, 8.656, 22.854], [0.252, 0.929, 17.627], [7.578, 3.408, 22.841], [4.75, 2.199, 16.291], [0.449, 4.712, 19.302], [9.333, 2.114, 22.47], [2.332, 8.617, 20.898], [4.079, 3.411, 22.839], [0.583, 10.029, 21.382], [8.88, 1.695, 18.161], [3.648, 7.415, 18.15], [9.803, 8.877, 14.704], [2.833, 10.392, 15.26], [7.806, 9.742, 19.325], [7.584, 4.781, 21.372], [0.582, 6.215, 22.899], [10.32, 0.877, 15.628], [4.083, 0.972, 22.899], [5.829, 3.371, 20.884], [5.83, 8.618, 20.899], [3.668, 2.66, 17.907], [5.693, 2.029, 14.34], [0.583, 0.971, 22.9], [0.585, 3.41, 22.839], [7.184, 6.373, 15.632], [2.333, 7.362, 22.478], [4.075, 4.792, 19.298], [7.588, 6.215, 22.902], [9.332, 0.638, 21.091], [5.834, 0.643, 21.088], [0.724, 2.79, 17.793], [9.083, 5.806, 13.59], [4.802, 0.131, 15.943], [0.852, 7.698, 18.277], [9.334, 5.893, 21.084], [9.33, 8.614, 20.897], [4.082, 6.216, 22.898], [6.066, 10.391, 14.254], [7.581, 10.028, 21.384], [5.833, 2.119, 22.469], [8.591, 4.713, 17.02], [2.305, 3.916, 18.663], [0.547, 10.08, 19.206], [3.056, 1.982, 14.957], [2.333, 2.12, 22.468], [4.129, 9.642, 19.259], [2.331, 5.895, 21.083], [1.466, 10.126, 13.781], [9.345, 9.697, 17.191], [5.696, 3.88, 18.563], [7.583, 0.97, 22.904], [9.334, 7.361, 22.478], [0.583, 8.656, 22.854], [5.834, 7.364, 22.479], [2.258, 4.978, 17.04], [7.578, 8.655, 22.855], [6.219, 6.096, 18.116], [7.96, 7.728, 12.633], [7.412, 4.152, 14.603], [2.417, 1.671, 11.926], [8.563, 7.136, 17.802], [9.723, 9.356, 12.234], [1.504, 3.662, 15.278], [3.068, 9.079, 11.882], [6.238, 8.994, 17.422], [4.066, 1.974, 13.047], [9.872, 6.515, 15.546], [4.022, 3.308, 10.061], [5.284, 1.87, 11.382], [9.108, 4.077, 11.625], [6.298, 8.358, 14.117], [10.263, 8.516, 10.511]]}, "run_times": ["melt and quench of 2 cells with the learned potential PET-MAD, 64 runs (159 atoms): 3,221 to 5,228 s each on 4 vCPUs (AMD EPYC, Intel Xeon).", "r²SCAN relaxation, 124 runs (159 atoms): 97 to 925 s each on 16 vCPUs (AMD EPYC, Intel Xeon).", "HSE06 single point, 4 runs (159 atoms): 355 to 766 s each on 16 vCPUs (AMD EPYC, Intel Xeon)."]}